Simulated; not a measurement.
{"subject": "A step of wet etching: the Si–N bond of Si(NH₂)₂(OH)–NH₂, attacked in water by water, helped by H₃PO₄, with 3 further water molecules", "context": "The cluster is a free molecule that stands for one site of silicon nitride, with no lattice to hold it. The etchant is met in hot phosphoric acid. Clusters and etchants are crossed systematically, so this needn't be a workable etch, and one step's rate isn't a film's etch rate.", "cluster_smiles": "N[Si:1](N)(O)[NH2:2]", "etchant_smiles": "[OH2:3].OP(O)(O)=O", "numbered_atoms": "1 is the centre, 2 leaves it, and 3 or an atom like it attacks. Protons on N, O, S and halogens are free to move, so the names are of the starting forms.", "total_charge": 0, "method": {"search": "A learned potential (OrbMol-v2), with a correction for the solvent that we fitted to DFT, searched at random for the complexes, intermediates and saddles, with protons passing directly or by way of the other molecules. It kept only paths on which the named etchant breaks the named bond, though a water may bind the centre too, and which leave the cluster's other bonds whole. So an attack by another of the molecules, on another bond or on a capping group may be faster. Most of that search ran on a quicker network that we taught to copy the potential, which then refined the lowest. All structures are closed shells, so no path by way of radicals, or of the solid's own electrons and holes, was searched.", "structures_and_vibrations": "B3LYP-D4 in PySCF, in a C-PCM continuum of water with SMD's radii (but at least 2 Å for metals), then converged the lowest candidates, followed each saddle downhill to both its ends by relaxations in short steps, and gave the vibrations, by differences of its forces. Its basis is def2-SVP on H to F, and def2-TZVP on heavier atoms without the main groups' f functions, with diffuse functions on N, chalcogens and halogens. Every structure, vibration and energy here is from DFT or beyond. ", "energies": "Final energies are single points by PySCF, in the def2-TZVPD basis with density fitting, in SMD's continuum of water at 25 °C, with SMD18's radii for Br and I and at least 2 Å for each metal. Elements past Kr have def2's scalar-relativistic core potentials, and there is no other relativity, no spin–orbit coupling and no counterpoise correction. The second continuum is C-PCM, with 1.2 times the van der Waals radii (1.32 Å for H, and at least 2.4 Å for metals) and no surface tensions. The values in a vacuum are on the same structures. There most ions with two or more negative charges don't bind their last electrons, which only the basis holds in. CCSD(T) is a composite estimate of its basis limit in a vacuum, with ωB97M-V's solvation energy added: Hartree–Fock in quadruple zeta, MP2's correlation extrapolated from triple and quadruple zeta (both by PySCF), and Psi4's DLPNO-CCSD(T) less its local MP2 in triple zeta, with its normal cut-offs, but for a tight one on pairs and looser ones on triples. The bases are jun-cc-pV(n+d)Z for H, B to F and Al to Cl, cc-pwCVnZ for the d block, and aug-cc-pwCVnZ less its highest diffuse shell for the heavier p block, with core potentials from Cu on. The d block's outer cores and the heavier p block's d shells are correlated, and other cores are frozen. On 14 small reactions of ours, the local approximation was 0.014 eV (0.6% of their mean size) from canonical CCSD(T) on average, and at most 0.04 eV (3%), and bound every complex a little too weakly.", "charges_and_bond_orders": "Charges, Wiberg's bond orders (both in intrinsic atomic orbitals) and frontier levels are ωB97M-V's in SMD. Atoms are numbered by their lines in that point's own structure, and angles are in degrees.", "free_energies": "A free energy adds to each method's energy the zero-point and thermal terms of a rigid rotor and harmonic oscillator, with Grimme's free-rotor entropy for soft modes, at 1 mol/L. Each state is the lowest arrangement that was found for it, with no symmetry number or entropy of conformers, so values are for one bond. Changes of conformer and of hydrogen bonds, the moves of protons away from an intermediate's centre or within the reactants' and products' complexes, and a metal's uptake of water are all taken to be fast.", "barriers_and_rates": "The barrier is the largest rise in free energy along the path, from the separate reactants, their complex, or any intermediate that is reached before that rise's top. B3LYP-D4, with estimated thermal terms, judges which minima off the path are so reached. But where such a minimum seemed deep enough to raise the barrier, and its way in lay within about 30 kJ/mol of that top, ωB97M-V at 25 °C settles it for all methods. Every method's barrier is along the path that is lowest by ωB97M-V, which needn't be its own lowest. Rates are Eyring's, with no tunnelling or recrossing. The continuum is that of pure water at 25 °C at every temperature, which is a rough stand-in for a hot or concentrated bath, and its own entropy is counted in the energy. Bringing molecules together costs a gas's entropy here, so a barrier from the separate reactants probably grows too fast with temperature, by roughly 15 kJ/mol in 100 K, and these rates give no reliable activation energy."}, "known_errors": "These calculations missed their check against measurements, in every method. On 31 measured rates of molecules in water, ωB97M-V's barriers are 13 kJ/mol (17%) off on average, which is over a hundredfold in rate. It orders 49 of 53 clearly different pairs of molecules' rates rightly, but its differences are about as far off as the measured ones are large. Against 19 etch rates of Si, Ge and their compounds, each taken as one site's barrier, it's 27 kJ/mol (30%) off, and orders only 16 of 21 clear pairs rightly, so it doesn't predict selectivities. Its 22 activation energies are 30 kJ/mol (51%) too low on average. No molecule tested an oxidation, fluoride's attack on Si, or any bond of Si or Ge but Si–O, and nothing tested HfO₂, ZrO₂, a low-k film or any III–V compound but AlN. For Si–N bonds, ωB97M-V's barriers are 38 kJ/mol (40%) too low on average against six etch rates of silicon nitride, and they wrongly make it faster than silica in dilute HF. Water's own path also runs in such a bath, so a barrier above water's doesn't mean that this etchant slows the step. In our own tests, three new searches in place of the one, with an earlier and less thorough way of following them up, moved 102 barriers by 4 kJ/mol (6%) on average, 13 of them by over 10, and by at most 26. Converging and vibrating the structures again in a triple-zeta basis on every atom moved 21 smaller cases' barriers by 1.2 kJ/mol (1.4%) on average, and by at most 4. The forces leave out the grid's response. Adding it, on a finer grid, moved 34 structures' free energies by 0.3 kJ/mol on average (0.4% of a typical barrier), and by at most 3.", "separate_reactants": {"about": "The zero of every level is the cluster alone at 1 mol/L, and the etchant together with its waters at 1 mol/L, each in the continuum.", "cluster": {"centre": "Si2", "centre's_charge": 1.79, "centre's_neighbours": [{"atoms": "Si2–N4", "group": "NH₂, which leaves", "length_ang": 1.707, "bond_order": 0.83, "charge": -1.06, "hydrogen_bonds_accepted": 0}, {"atoms": "Si2–N1", "group": "NH₂", "length_ang": 1.719, "bond_order": 0.8, "charge": -1.07, "hydrogen_bonds_accepted": 0, "angle_from_the_leaving_atom": 105}, {"atoms": "Si2–N3", "group": "NH₂", "length_ang": 1.716, "bond_order": 0.8, "charge": -1.06, "hydrogen_bonds_accepted": 0, "angle_from_the_leaving_atom": 106}, {"atoms": "Si2–O5", "group": "OH", "length_ang": 1.669, "bond_order": 0.7, "charge": -0.93, "hydrogen_bonds_accepted": 0, "angle_from_the_leaving_atom": 119}], "highest_filled_eV": -9.306, "lowest_empty_eV": 0.772}, "etchant_with_its_waters": {"molecules": "H₃PO₄ + 4 H₂O", "highest_filled_eV": -11.133}}, "mechanism": "associative: the centre takes a new group, and the bond breaks afterwards", "lowest_path_found": [{"point": "the reactants' complex", "molecules": "SiH₈N₃O⁺ + H₂PO₄⁻ + 4 H₂O", "free_energy_at_25_C_kJ_per_mol": {"ωB97M-V": -11.6, "PBE0-D3(BJ)": -24.6, "r²SCAN-D4": -22.4, "LC-ωPBE-D3(BJ)": -17.7, "ωB97M-V in C-PCM": -5.7}, "energy_without_thermal_terms_by_ωB97M-V_kJ_per_mol": -76.6, "centre": "Si2", "centre's_charge": 1.84, "centre's_neighbours": [{"atoms": "Si2–N5", "group": "NH₂, which leaves", "length_ang": 1.72, "bond_order": 0.79, "charge": -1.02, "hydrogen_bonds_accepted": 1}, {"atoms": "Si2–N1", "group": "NH₃", "length_ang": 1.836, "bond_order": 0.54, "charge": -0.81, "hydrogen_bonds_accepted": 0, "angle_from_the_leaving_atom": 103}, {"atoms": "Si2–N3", "group": "NH₂", "length_ang": 1.684, "bond_order": 0.88, "charge": -1.05, "hydrogen_bonds_accepted": 0, "angle_from_the_leaving_atom": 114}, {"atoms": "Si2–O4", "group": "OH", "length_ang": 1.612, "bond_order": 0.84, "charge": -0.94, "hydrogen_bonds_accepted": 0, "angle_from_the_leaving_atom": 114}]}, {"point": "saddle 1", "what": "Between the two ends of its descents, Si2–O13 forms.", "unstable_mode_per_cm": "92i", "that_mode_mostly_changes": ["Si2–O13"], "free_energy_at_25_C_kJ_per_mol": {"ωB97M-V": 6.4, "PBE0-D3(BJ)": 2.0, "r²SCAN-D4": -1.7, "LC-ωPBE-D3(BJ)": 4.1, "ωB97M-V in C-PCM": 12.9}, "energy_without_thermal_terms_by_ωB97M-V_kJ_per_mol": -64.9, "centre": "Si2", "centre's_charge": 1.8, "centre's_neighbours": [{"atoms": "Si2–N5", "group": "NH₃, which leaves", "length_ang": 1.877, "bond_order": 0.52, "charge": -0.79, "hydrogen_bonds_accepted": 0}, {"atoms": "Si2–N1", "group": "NH₂", "length_ang": 1.743, "bond_order": 0.74, "charge": -0.99, "hydrogen_bonds_accepted": 1, "angle_from_the_leaving_atom": 96}, {"atoms": "Si2–N3", "group": "NH₂", "length_ang": 1.687, "bond_order": 0.89, "charge": -1.04, "hydrogen_bonds_accepted": 0, "angle_from_the_leaving_atom": 98}, {"atoms": "Si2–O4", "group": "OH", "length_ang": 1.626, "bond_order": 0.79, "charge": -0.93, "hydrogen_bonds_accepted": 0, "angle_from_the_leaving_atom": 100}, {"atoms": "Si2–O13", "group": "OH₂", "length_ang": 2.445, "bond_order": 0.16, "charge": -0.77, "hydrogen_bonds_accepted": 0, "angle_from_the_leaving_atom": 177}]}, {"point": "intermediate 1", "what": "an adduct", "molecules": "SiH₁₀N₃O₂⁺ + H₂PO₄⁻ + 3 H₂O", "free_energy_at_25_C_kJ_per_mol": {"ωB97M-V": -11.6, "PBE0-D3(BJ)": -18.1, "r²SCAN-D4": -21.1, "LC-ωPBE-D3(BJ)": -18.0, "ωB97M-V in C-PCM": -5.3}, "energy_without_thermal_terms_by_ωB97M-V_kJ_per_mol": -82.2, "centre": "Si2", "centre's_charge": 1.77, "centre's_neighbours": [{"atoms": "Si2–N5", "group": "NH₃, which leaves", "length_ang": 1.965, "bond_order": 0.44, "charge": -0.78, "hydrogen_bonds_accepted": 0}, {"atoms": "Si2–N1", "group": "NH₂", "length_ang": 1.707, "bond_order": 0.86, "charge": -1.04, "hydrogen_bonds_accepted": 0, "angle_from_the_leaving_atom": 90}, {"atoms": "Si2–N3", "group": "NH₂", "length_ang": 1.763, "bond_order": 0.71, "charge": -0.99, "hydrogen_bonds_accepted": 1, "angle_from_the_leaving_atom": 90}, {"atoms": "Si2–O4", "group": "OH", "length_ang": 1.658, "bond_order": 0.72, "charge": -0.95, "hydrogen_bonds_accepted": 0, "angle_from_the_leaving_atom": 92}, {"atoms": "Si2–O6", "group": "OH₂", "length_ang": 1.898, "bond_order": 0.4, "charge": -0.72, "hydrogen_bonds_accepted": 0, "angle_from_the_leaving_atom": 178}], "imaginary_modes_counted_as_real_per_cm": ["80i"]}, {"point": "saddle 2", "what": "Between the two ends of its descents, H24 moves from O7 to N1 and H30 moves from O13 to O11.", "unstable_mode_per_cm": "746i", "that_mode_mostly_changes": ["N1–H24", "O7–H24"], "free_energy_at_25_C_kJ_per_mol": {"ωB97M-V": -12.2, "PBE0-D3(BJ)": -22.1, "r²SCAN-D4": -31.9, "LC-ωPBE-D3(BJ)": -21.7, "ωB97M-V in C-PCM": -1.1}, "energy_without_thermal_terms_by_ωB97M-V_kJ_per_mol": -82.9, "note": "By ωB97M-V, with the thermal terms, it lies under a neighbouring minimum, and so is no barrier from that side.", "centre": "Si2", "centre's_charge": 1.78, "centre's_neighbours": [{"atoms": "Si2–N5", "group": "NH₃, which leaves", "length_ang": 1.933, "bond_order": 0.47, "charge": -0.77, "hydrogen_bonds_accepted": 0}, {"atoms": "Si2–N1", "group": "NH₂", "length_ang": 1.795, "bond_order": 0.64, "charge": -0.93, "hydrogen_bonds_accepted": 1, "angle_from_the_leaving_atom": 91}, {"atoms": "Si2–N3", "group": "NH₂", "length_ang": 1.7, "bond_order": 0.87, "charge": -1.04, "hydrogen_bonds_accepted": 0, "angle_from_the_leaving_atom": 93}, {"atoms": "Si2–O4", "group": "OH", "length_ang": 1.652, "bond_order": 0.73, "charge": -0.9, "hydrogen_bonds_accepted": 1, "angle_from_the_leaving_atom": 88}, {"atoms": "Si2–O13", "group": "OH₂", "length_ang": 1.907, "bond_order": 0.41, "charge": -0.72, "hydrogen_bonds_accepted": 0, "angle_from_the_leaving_atom": 177}], "other_changing_bonds": [{"atoms": "N1–H24", "length_ang": 1.361, "bond_order": 0.36}, {"atoms": "O7–H24", "length_ang": 1.158, "bond_order": 0.48}, {"atoms": "O11–H30", "length_ang": 1.425, "bond_order": 0.25}, {"atoms": "O13–H30", "length_ang": 1.062, "bond_order": 0.59}]}, {"point": "intermediate 2", "what": "an adduct", "molecules": "SiH₁₀N₃O₂⁺ + H₂PO₄⁻ + 3 H₂O", "free_energy_at_25_C_kJ_per_mol": {"ωB97M-V": -70.1, "PBE0-D3(BJ)": -75.8, "r²SCAN-D4": -81.8, "LC-ωPBE-D3(BJ)": -77.0, "ωB97M-V in C-PCM": -55.9}, "energy_without_thermal_terms_by_ωB97M-V_kJ_per_mol": -156.7, "centre": "Si2", "centre's_charge": 1.8, "centre's_neighbours": [{"atoms": "Si2–N5", "group": "NH₃, which leaves", "length_ang": 1.94, "bond_order": 0.46, "charge": -0.77, "hydrogen_bonds_accepted": 0}, {"atoms": "Si2–N1", "group": "NH₂", "length_ang": 1.745, "bond_order": 0.75, "charge": -1.0, "hydrogen_bonds_accepted": 1, "angle_from_the_leaving_atom": 90}, {"atoms": "Si2–N3", "group": "NH₃", "length_ang": 1.964, "bond_order": 0.46, "charge": -0.78, "hydrogen_bonds_accepted": 0, "angle_from_the_leaving_atom": 179}, {"atoms": "Si2–O4", "group": "OH", "length_ang": 1.666, "bond_order": 0.73, "charge": -0.91, "hydrogen_bonds_accepted": 0, "angle_from_the_leaving_atom": 87}, {"atoms": "Si2–O14", "group": "OH", "length_ang": 1.664, "bond_order": 0.71, "charge": -0.9, "hydrogen_bonds_accepted": 1, "angle_from_the_leaving_atom": 88}]}, {"point": "saddle 3", "what": "Between the two ends of its descents, Si2–N5 breaks.", "unstable_mode_per_cm": "105i", "that_mode_mostly_changes": ["Si2–N5"], "free_energy_at_25_C_kJ_per_mol": {"ωB97M-V": -37.2, "PBE0-D3(BJ)": -40.2, "r²SCAN-D4": -46.7, "LC-ωPBE-D3(BJ)": -37.4, "ωB97M-V in C-PCM": -36.0}, "energy_without_thermal_terms_by_ωB97M-V_kJ_per_mol": -111.6, "centre": "Si2", "centre's_charge": 1.83, "centre's_neighbours": [{"atoms": "Si2–N5", "group": "NH₃, which leaves", "length_ang": 2.588, "bond_order": 0.17, "charge": -0.83, "hydrogen_bonds_accepted": 0}, {"atoms": "Si2–N1", "group": "NH₃", "length_ang": 1.853, "bond_order": 0.52, "charge": -0.79, "hydrogen_bonds_accepted": 0, "angle_from_the_leaving_atom": 78}, {"atoms": "Si2–N3", "group": "NH₂", "length_ang": 1.685, "bond_order": 0.89, "charge": -1.03, "hydrogen_bonds_accepted": 0, "angle_from_the_leaving_atom": 78}, {"atoms": "Si2–O4", "group": "OH", "length_ang": 1.652, "bond_order": 0.74, "charge": -0.95, "hydrogen_bonds_accepted": 0, "angle_from_the_leaving_atom": 176}, {"atoms": "Si2–O14", "group": "OH", "length_ang": 1.64, "bond_order": 0.76, "charge": -0.9, "hydrogen_bonds_accepted": 1, "angle_from_the_leaving_atom": 77}]}, {"point": "the products' complex", "molecules": "SiH₉N₂O₃⁺ + HPO₄²⁻ + NH₄⁺ + 2 H₂O", "free_energy_at_25_C_kJ_per_mol": {"ωB97M-V": -114.3, "PBE0-D3(BJ)": -120.2, "r²SCAN-D4": -131.9, "LC-ωPBE-D3(BJ)": -121.6, "ωB97M-V in C-PCM": -91.3}, "energy_without_thermal_terms_by_ωB97M-V_kJ_per_mol": -207.2, "centre": "Si2", "centre's_charge": 1.84, "centre's_neighbours": [{"atoms": "Si2–N5", "group": "NH₄, which leaves", "length_ang": 3.88, "bond_order": 0, "charge": -0.62, "hydrogen_bonds_accepted": 0}, {"atoms": "Si2–N1", "group": "NH₃", "length_ang": 1.963, "bond_order": 0.46, "charge": -0.77, "hydrogen_bonds_accepted": 0}, {"atoms": "Si2–N3", "group": "NH₃", "length_ang": 1.952, "bond_order": 0.45, "charge": -0.76, "hydrogen_bonds_accepted": 0}, {"atoms": "Si2–O4", "group": "OH", "length_ang": 1.661, "bond_order": 0.73, "charge": -0.91, "hydrogen_bonds_accepted": 0}, {"atoms": "Si2–O12", "group": "OH", "length_ang": 1.657, "bond_order": 0.72, "charge": -0.91, "hydrogen_bonds_accepted": 1}, {"atoms": "Si2–O14", "group": "OH", "length_ang": 1.655, "bond_order": 0.73, "charge": -0.93, "hydrogen_bonds_accepted": 1}]}], "barrier": {"at_25_C_kJ_per_mol": {"ωB97M-V": 32.9, "PBE0-D3(BJ)": 35.6, "r²SCAN-D4": 35.0, "LC-ωPBE-D3(BJ)": 39.6, "ωB97M-V in C-PCM": 19.9}, "range_over_the_methods_kJ_per_mol": 19.7, "that_range_as_percent_of_ωB97M-V's_barrier": 60, "by_ωB97M-V_it_runs": "from intermediate 2 to saddle 3", "its_parts_by_ωB97M-V_kJ_per_mol": {"energy_in_a_vacuum": -14.8, "the_continuum": 59.8, "zero_point_energy": -10.0, "thermal_enthalpy": 0.8, "minus_T_times_entropy": -2.9}, "the_same_rise_by_the_structures'_B3LYP-D4_kJ_per_mol": 26.5}, "rates": [{"celsius": 25, "barrier_by_ωB97M-V_kJ_per_mol": 32.9, "log10_of_the_rate_per_second_with_1_mol_per_L_of_etchant": {"ωB97M-V": 7.0, "PBE0-D3(BJ)": 6.6, "r²SCAN-D4": 6.7, "LC-ωPBE-D3(BJ)": 5.8, "ωB97M-V in C-PCM": 9.3}}, {"celsius": 80, "barrier_by_ωB97M-V_kJ_per_mol": 32.5, "log10_of_the_rate_per_second_with_1_mol_per_L_of_etchant": {"ωB97M-V": 8.1, "PBE0-D3(BJ)": 7.7, "r²SCAN-D4": 7.7, "LC-ωPBE-D3(BJ)": 7.1, "ωB97M-V in C-PCM": 9.4}}, {"celsius": 160, "barrier_by_ωB97M-V_kJ_per_mol": 33.2, "log10_of_the_rate_per_second_with_1_mol_per_L_of_etchant": {"ωB97M-V": 9.0, "PBE0-D3(BJ)": 8.8, "r²SCAN-D4": 8.8, "LC-ωPBE-D3(BJ)": 8.3, "ωB97M-V in C-PCM": 8.2}}], "another_path": {"mechanism": "associative: the centre takes a new group, and the bond breaks afterwards", "points": ["the reactants' complex", {"point": "saddle 4", "what": "Between the two ends of its descents, Si2–O13 forms, H29 moves from O13 to O14 and H32 moves from O14 to O7.", "unstable_mode_per_cm": "76i", "that_mode_mostly_changes": ["Si2–O13"], "free_energy_at_25_C_kJ_per_mol": {"ωB97M-V": 13.2, "PBE0-D3(BJ)": 0.7, "r²SCAN-D4": -3.2, "LC-ωPBE-D3(BJ)": 4.6, "ωB97M-V in C-PCM": 26.2}, "energy_without_thermal_terms_by_ωB97M-V_kJ_per_mol": -53.3, "centre": "Si2", "centre's_charge": 1.85, "centre's_neighbours": [{"atoms": "Si2–N5", "group": "NH₃, which leaves", "length_ang": 1.822, "bond_order": 0.59, "charge": -0.81, "hydrogen_bonds_accepted": 0}, {"atoms": "Si2–N1", "group": "NH₃", "length_ang": 1.813, "bond_order": 0.58, "charge": -0.82, "hydrogen_bonds_accepted": 0, "angle_from_the_leaving_atom": 100}, {"atoms": "Si2–N3", "group": "NH₂", "length_ang": 1.667, "bond_order": 0.93, "charge": -1.04, "hydrogen_bonds_accepted": 0, "angle_from_the_leaving_atom": 105}, {"atoms": "Si2–O4", "group": "OH", "length_ang": 1.592, "bond_order": 0.89, "charge": -0.93, "hydrogen_bonds_accepted": 0, "angle_from_the_leaving_atom": 108}, {"atoms": "Si2–O13", "group": "OH₂", "length_ang": 2.973, "bond_order": 0.05, "charge": -0.82, "hydrogen_bonds_accepted": 0, "angle_from_the_leaving_atom": 169}]}, "intermediate 2", "saddle 3", "the products' complex"], "barrier_at_25_C_kJ_per_mol": {"ωB97M-V": 32.9, "PBE0-D3(BJ)": 35.6, "r²SCAN-D4": 35.0, "LC-ωPBE-D3(BJ)": 39.6, "ωB97M-V in C-PCM": 31.9}}, "a_third_path": {"mechanism": "associative: the centre takes a new group, and the bond breaks afterwards", "points": ["the reactants' complex", {"point": "saddle 5", "what": "Between the two ends of its descents, Si2–O13 forms.", "unstable_mode_per_cm": "47i", "that_mode_mostly_changes": ["Si2–O13"], "free_energy_at_25_C_kJ_per_mol": {"ωB97M-V": 16.2, "PBE0-D3(BJ)": 1.9, "r²SCAN-D4": 0.8, "LC-ωPBE-D3(BJ)": 6.3, "ωB97M-V in C-PCM": 30.5}, "energy_without_thermal_terms_by_ωB97M-V_kJ_per_mol": -47.1, "centre": "Si2", "centre's_charge": 1.85, "centre's_neighbours": [{"atoms": "Si2–N5", "group": "NH₃, which leaves", "length_ang": 1.826, "bond_order": 0.58, "charge": -0.81, "hydrogen_bonds_accepted": 0}, {"atoms": "Si2–N1", "group": "NH₃", "length_ang": 1.806, "bond_order": 0.59, "charge": -0.83, "hydrogen_bonds_accepted": 0, "angle_from_the_leaving_atom": 101}, {"atoms": "Si2–N3", "group": "NH₂", "length_ang": 1.67, "bond_order": 0.93, "charge": -1.04, "hydrogen_bonds_accepted": 0, "angle_from_the_leaving_atom": 105}, {"atoms": "Si2–O4", "group": "OH", "length_ang": 1.591, "bond_order": 0.9, "charge": -0.94, "hydrogen_bonds_accepted": 0, "angle_from_the_leaving_atom": 109}, {"atoms": "Si2–O13", "group": "OH₂", "length_ang": 3.126, "bond_order": 0.03, "charge": -0.82, "hydrogen_bonds_accepted": 0, "angle_from_the_leaving_atom": 166}]}, {"point": "intermediate 3", "what": "an adduct", "molecules": "SiH₁₁N₃O₂²⁺ + HPO₄²⁻ + 3 H₂O", "free_energy_at_25_C_kJ_per_mol": {"ωB97M-V": -3.1, "PBE0-D3(BJ)": -13.5, "r²SCAN-D4": -19.4, "LC-ωPBE-D3(BJ)": -13.4, "ωB97M-V in C-PCM": 14.2}, "energy_without_thermal_terms_by_ωB97M-V_kJ_per_mol": -85.1, "centre": "Si2", "centre's_charge": 1.8, "centre's_neighbours": [{"atoms": "Si2–N5", "group": "NH₃, which leaves", "length_ang": 1.941, "bond_order": 0.47, "charge": -0.78, "hydrogen_bonds_accepted": 0}, {"atoms": "Si2–N1", "group": "NH₃", "length_ang": 1.85, "bond_order": 0.55, "charge": -0.8, "hydrogen_bonds_accepted": 0, "angle_from_the_leaving_atom": 88}, {"atoms": "Si2–N3", "group": "NH₂", "length_ang": 1.691, "bond_order": 0.91, "charge": -1.03, "hydrogen_bonds_accepted": 0, "angle_from_the_leaving_atom": 91}, {"atoms": "Si2–O4", "group": "OH", "length_ang": 1.628, "bond_order": 0.78, "charge": -0.96, "hydrogen_bonds_accepted": 0, "angle_from_the_leaving_atom": 92}, {"atoms": "Si2–O13", "group": "OH₂", "length_ang": 1.9, "bond_order": 0.4, "charge": -0.71, "hydrogen_bonds_accepted": 0, "angle_from_the_leaving_atom": 177}]}, {"point": "saddle 6", "what": "Between the two ends of its descents, H29 moves from O13 to O14 and H32 moves from O14 to O11.", "unstable_mode_per_cm": "627i", "that_mode_mostly_changes": ["O13–H29", "O14–H29"], "free_energy_at_25_C_kJ_per_mol": {"ωB97M-V": -2.8, "PBE0-D3(BJ)": -18.5, "r²SCAN-D4": -26.3, "LC-ωPBE-D3(BJ)": -15.8, "ωB97M-V in C-PCM": 14.7}, "energy_without_thermal_terms_by_ωB97M-V_kJ_per_mol": -77.8, "centre": "Si2", "centre's_charge": 1.8, "centre's_neighbours": [{"atoms": "Si2–N5", "group": "NH₃, which leaves", "length_ang": 1.984, "bond_order": 0.43, "charge": -0.77, "hydrogen_bonds_accepted": 0}, {"atoms": "Si2–N1", "group": "NH₃", "length_ang": 1.865, "bond_order": 0.53, "charge": -0.8, "hydrogen_bonds_accepted": 0, "angle_from_the_leaving_atom": 86}, {"atoms": "Si2–N3", "group": "NH₂", "length_ang": 1.695, "bond_order": 0.89, "charge": -1.03, "hydrogen_bonds_accepted": 0, "angle_from_the_leaving_atom": 90}, {"atoms": "Si2–O4", "group": "OH", "length_ang": 1.632, "bond_order": 0.78, "charge": -0.97, "hydrogen_bonds_accepted": 0, "angle_from_the_leaving_atom": 90}, {"atoms": "Si2–O13", "group": "OH₂", "length_ang": 1.819, "bond_order": 0.48, "charge": -0.78, "hydrogen_bonds_accepted": 0, "angle_from_the_leaving_atom": 175}], "other_changing_bonds": [{"atoms": "O11–H32", "length_ang": 1.486, "bond_order": 0.22}, {"atoms": "O13–H29", "length_ang": 1.203, "bond_order": 0.42}, {"atoms": "O14–H29", "length_ang": 1.213, "bond_order": 0.42}, {"atoms": "O14–H32", "length_ang": 1.045, "bond_order": 0.62}]}, "intermediate 2", "saddle 3", "the products' complex"], "barrier_at_25_C_kJ_per_mol": {"ωB97M-V": 32.9, "PBE0-D3(BJ)": 35.6, "r²SCAN-D4": 35.0, "LC-ωPBE-D3(BJ)": 39.6, "ωB97M-V in C-PCM": 36.2}}, "other_minima": [{"point": "intermediate 4", "what": "an adduct", "molecules": "SiH₁₁N₃O₂²⁺ + HPO₄²⁻ + 3 H₂O", "free_energy_at_25_C_kJ_per_mol": {"ωB97M-V": -56.1, "PBE0-D3(BJ)": -64.7, "r²SCAN-D4": -72.8, "LC-ωPBE-D3(BJ)": -66.7, "ωB97M-V in C-PCM": -37.7}, "energy_without_thermal_terms_by_ωB97M-V_kJ_per_mol": -147.9, "centre": "Si2", "centre's_charge": 1.83, "centre's_neighbours": [{"atoms": "Si2–N5", "group": "NH₃, which leaves", "length_ang": 1.926, "bond_order": 0.48, "charge": -0.77, "hydrogen_bonds_accepted": 0}, {"atoms": "Si2–N1", "group": "NH₃", "length_ang": 1.934, "bond_order": 0.49, "charge": -0.79, "hydrogen_bonds_accepted": 0, "angle_from_the_leaving_atom": 175}, {"atoms": "Si2–N3", "group": "NH₃", "length_ang": 1.855, "bond_order": 0.55, "charge": -0.81, "hydrogen_bonds_accepted": 0, "angle_from_the_leaving_atom": 88}, {"atoms": "Si2–O4", "group": "OH", "length_ang": 1.648, "bond_order": 0.76, "charge": -0.9, "hydrogen_bonds_accepted": 0, "angle_from_the_leaving_atom": 89}, {"atoms": "Si2–O14", "group": "OH", "length_ang": 1.631, "bond_order": 0.8, "charge": -0.92, "hydrogen_bonds_accepted": 0, "angle_from_the_leaving_atom": 87}]}], "ways_into_side_wells": [{"from": "intermediate 2", "to": "intermediate 4", "point": "saddle 7", "what": "Between the two ends of its descents, H15 moves from O11 to N1.", "unstable_mode_per_cm": "823i", "that_mode_mostly_changes": ["O11–H15", "N1–H15"], "free_energy_at_25_C_kJ_per_mol": {"ωB97M-V": -59.3, "PBE0-D3(BJ)": -72.2, "r²SCAN-D4": -80.8, "LC-ωPBE-D3(BJ)": -73.4, "ωB97M-V in C-PCM": -37.7}, "energy_without_thermal_terms_by_ωB97M-V_kJ_per_mol": -132.3, "note": "By ωB97M-V, with the thermal terms, it lies under a neighbouring minimum, and so is no barrier from that side.", "centre": "Si2", "centre's_charge": 1.82, "centre's_neighbours": [{"atoms": "Si2–N5", "group": "NH₃, which leaves", "length_ang": 1.946, "bond_order": 0.46, "charge": -0.76, "hydrogen_bonds_accepted": 0}, {"atoms": "Si2–N1", "group": "NH₃", "length_ang": 1.803, "bond_order": 0.62, "charge": -0.89, "hydrogen_bonds_accepted": 0, "angle_from_the_leaving_atom": 89}, {"atoms": "Si2–N3", "group": "NH₃", "length_ang": 1.939, "bond_order": 0.48, "charge": -0.78, "hydrogen_bonds_accepted": 0, "angle_from_the_leaving_atom": 179}, {"atoms": "Si2–O4", "group": "OH", "length_ang": 1.651, "bond_order": 0.76, "charge": -0.9, "hydrogen_bonds_accepted": 0, "angle_from_the_leaving_atom": 87}, {"atoms": "Si2–O14", "group": "OH", "length_ang": 1.646, "bond_order": 0.75, "charge": -0.9, "hydrogen_bonds_accepted": 1, "angle_from_the_leaving_atom": 88}], "other_changing_bonds": [{"atoms": "N1–H15", "length_ang": 1.244, "bond_order": 0.47}, {"atoms": "O11–H15", "length_ang": 1.265, "bond_order": 0.38}]}, {"from": "intermediate 4", "to": "an adduct", "point": "saddle 8", "what": "Between the two ends of its descents, Si2–O11 forms.", "unstable_mode_per_cm": "115i", "that_mode_mostly_changes": ["Si2–O11"], "free_energy_at_25_C_kJ_per_mol": {"ωB97M-V": -23.3, "PBE0-D3(BJ)": -26.2, "r²SCAN-D4": -34.5, "LC-ωPBE-D3(BJ)": -31.0, "ωB97M-V in C-PCM": -3.2}, "energy_without_thermal_terms_by_ωB97M-V_kJ_per_mol": -112.8, "centre": "Si2", "centre's_charge": 1.81, "centre's_neighbours": [{"atoms": "Si2–N5", "group": "NH₃, which leaves", "length_ang": 1.906, "bond_order": 0.51, "charge": -0.77, "hydrogen_bonds_accepted": 0}, {"atoms": "Si2–N1", "group": "NH₃", "length_ang": 1.878, "bond_order": 0.53, "charge": -0.78, "hydrogen_bonds_accepted": 0, "angle_from_the_leaving_atom": 91}, {"atoms": "Si2–N3", "group": "NH₃", "length_ang": 1.958, "bond_order": 0.47, "charge": -0.76, "hydrogen_bonds_accepted": 0, "angle_from_the_leaving_atom": 172}, {"atoms": "Si2–O4", "group": "OH", "length_ang": 1.654, "bond_order": 0.74, "charge": -0.91, "hydrogen_bonds_accepted": 0, "angle_from_the_leaving_atom": 92}, {"atoms": "Si2–O11", "group": "O(P)", "length_ang": 2.772, "bond_order": 0.09, "charge": -1.14, "hydrogen_bonds_accepted": 0, "angle_from_the_leaving_atom": 80}, {"atoms": "Si2–O14", "group": "OH", "length_ang": 1.657, "bond_order": 0.75, "charge": -0.9, "hydrogen_bonds_accepted": 1, "angle_from_the_leaving_atom": 92}]}], "net_reaction": {"about": "That bond's reaction with the neutral reagent, between separate molecules in the continuum with no explicit water, each at 1 mol/L but for water, which is pure. Against eight measured equilibria, ωB97M-V's net reactions are 28 kJ/mol (109%) too favourable for the four in which HF replaces a borate's OH, and 6 (47%) off on average for the rest.", "smiles": "N[Si](N)(N)O + O >> N + N[Si](N)(O)O", "free_energy_at_25_C_kJ_per_mol": {"ωB97M-V": -50.6, "PBE0-D3(BJ)": -48.2, "r²SCAN-D4": -52.9, "LC-ωPBE-D3(BJ)": -48.1, "CCSD(T)": -50.1, "ωB97M-V in C-PCM": -55.1}, "energy_without_thermal_terms_by_ωB97M-V_kJ_per_mol": -40.5}, "other_saddles_or_held_points": {"about": "These are the structures' own B3LYP-D4 energies, with no thermal terms, above the reactants' complex. None is on the paths above.", "list": [{"between": ["an adduct", "an adduct"], "is_a_saddle": true, "energy_kJ_per_mol": -36.0, "changing_bonds_ang": ["O–H 1.39", "O–H 1.23", "O–H 1.19", "O–H 1.07"]}, {"between": ["the products' complex", "an adduct"], "is_a_saddle": true, "energy_kJ_per_mol": -29.3, "changing_bonds_ang": ["Si–N 2.89"]}, {"between": ["intermediate 4", "an adduct"], "is_a_saddle": true, "energy_kJ_per_mol": -8.5, "changing_bonds_ang": ["Si–O 2.76"]}, {"between": ["intermediate 4", "an adduct"], "is_a_saddle": true, "energy_kJ_per_mol": 2.6, "changing_bonds_ang": ["Si–O 2.66"]}, {"between": ["the products' complex", "intermediate 4"], "is_a_saddle": true, "energy_kJ_per_mol": 2.9, "changing_bonds_ang": ["Si–N 2.77", "O–H 1.05", "O–H 1.45"]}]}, "starts_in_the_search": 8578, "series": ["Si–NH₂, with NH₂ or OH on the centre, in which what changes is the number of OH groups on the centre", "Si(NH₂)₂(OH)–NH₂ with each etchant"], "structures_ang": {"the separate cluster": ["N 0.001 1.604 -0.238", "Si 0.127 -0.075 0.105", "N -1.036 -0.932 1.031", "N 0.137 -0.829 -1.426", "O 1.470 -0.211 1.086", "H -0.708 1.931 -0.892", "H 0.132 2.283 0.509", "H -1.070 -0.804 2.040", "H -1.974 -1.060 0.658", "H 0.073 -1.840 -1.516", "H 0.624 -0.414 -2.216", "H 2.225 0.349 0.857"], "the reactants' complex": ["N 0.184 1.562 -0.888", "Si 0.602 1.768 0.889", "N 0.375 3.366 1.367", "O -0.440 0.815 1.666", "N 2.236 1.237 0.953", "O 1.756 -3.819 0.991", "O 0.230 -1.364 -1.324", "P -0.936 -2.126 -0.514", "O -1.008 -1.570 0.887", "O -0.469 -3.652 -0.451", "O -2.169 -2.059 -1.362", "O 2.540 -1.372 -0.026", "O -2.480 2.347 -1.130", "O -3.857 0.008 -1.025", "H -0.799 1.898 -1.068", "H 0.804 2.084 -1.520", "H 1.112 4.062 1.283", "H -0.545 3.788 1.469", "H -0.650 -0.123 1.339", "H 2.648 1.204 1.888", "H 2.479 -0.456 0.369", "H -4.271 -0.107 -0.156", "H 2.120 -2.931 0.764", "H 0.210 0.568 -1.183", "H 1.590 -3.791 1.946", "H 0.342 -3.785 0.127", "H 1.131 -1.416 -0.885", "H 3.349 -1.379 -0.561", "H -3.001 1.502 -1.105", "H -2.739 2.782 -1.957", "H 2.895 1.724 0.339", "H -3.238 -0.765 -1.122"], "saddle 1": ["N 0.672 1.129 -1.262", "Si 0.610 1.630 0.406", "N 0.532 3.237 0.911", "O -0.056 0.521 1.392", "N 2.429 1.340 0.766", "O -2.883 -1.523 1.879", "O 0.811 -1.530 -1.510", "P -0.460 -2.277 -0.890", "O -0.524 -1.971 0.591", "O -0.084 -3.821 -1.117", "O -1.691 -2.008 -1.699", "O 3.051 -1.393 0.198", "O -1.725 2.113 -0.130", "O -3.245 -0.082 -0.504", "H -0.141 1.388 -1.822", "H 1.506 1.440 -1.767", "H 1.344 3.757 1.233", "H -0.319 3.789 0.898", "H -0.218 -0.411 1.076", "H 2.644 1.496 1.758", "H 2.712 0.354 0.556", "H -3.290 -0.499 0.386", "H -3.417 -2.330 1.917", "H 0.747 -0.504 -1.438", "H -2.037 -1.792 1.441", "H 0.650 -4.138 -0.565", "H 2.336 -1.582 -0.447", "H 3.875 -1.534 -0.291", "H -2.281 1.299 -0.289", "H -1.896 2.691 -0.890", "H 3.062 1.950 0.234", "H -2.715 -0.738 -1.019"], "intermediate 1": ["N 1.295 -2.189 -1.643", "Si 0.603 -1.061 -0.565", "N -1.038 -0.425 -0.675", "O 1.523 -0.421 0.657", "N -0.034 -2.524 0.583", "O 1.210 0.318 -1.720", "O -1.520 2.737 3.174", "P -0.599 2.053 2.045", "O 0.287 3.153 1.535", "O -1.659 1.604 0.952", "O 0.092 0.827 2.602", "O 0.144 0.421 -4.151", "O 1.429 2.761 -0.853", "O -1.417 -1.395 2.890", "H 1.240 -3.196 -1.530", "H 1.850 -1.918 -2.448", "H -1.795 -1.083 -0.487", "H -1.257 0.052 -1.550", "H 1.039 -0.010 1.417", "H 0.755 -3.072 0.938", "H -0.655 -3.186 0.105", "H 0.807 0.375 -2.634", "H 1.282 1.256 -1.345", "H -2.125 2.120 3.619", "H -0.547 -2.181 1.418", "H -1.377 0.808 0.360", "H -0.282 -0.424 -4.371", "H -0.568 1.077 -4.213", "H 1.024 2.913 0.047", "H 2.366 2.986 -0.752", "H -1.194 -1.813 3.735", "H -0.878 -0.563 2.861"], "saddle 2": ["N -0.805 0.959 -1.266", "Si -0.280 1.540 0.349", "N -0.855 3.012 0.976", "O 0.725 0.507 1.157", "N 1.285 2.370 -0.426", "O 0.192 -1.610 2.736", "O -0.472 -1.512 -1.623", "P -0.965 -2.422 -0.464", "O 0.173 -2.971 0.371", "O -1.649 -3.637 -1.281", "O -2.042 -1.718 0.352", "O 2.440 -1.373 0.052", "O -1.785 0.640 1.098", "O 2.530 0.313 -2.124", "H -1.814 1.062 -1.408", "H -0.358 1.420 -2.062", "H -0.376 3.900 0.856", "H -1.664 3.092 1.586", "H 0.382 -0.165 1.799", "H 1.938 2.685 0.298", "H 1.804 1.700 -1.029", "H 1.842 0.070 -2.762", "H 0.162 -2.202 1.940", "H -0.605 -0.374 -1.457", "H -0.688 -1.682 3.135", "H -1.850 -4.407 -0.724", "H 1.735 -2.061 0.064", "H 1.987 -0.620 0.491", "H -2.652 1.071 1.011", "H -1.909 -0.373 0.806", "H 1.073 3.189 -1.007", "H 2.503 -0.404 -1.443"], "intermediate 2": ["N 1.622 -0.108 -0.664", "Si 1.192 -0.315 1.015", "N 1.234 1.634 1.255", "O 2.302 -0.553 2.234", "N 1.168 -2.241 0.785", "O 0.075 2.920 -1.057", "O -2.096 1.331 -1.136", "P -2.072 -0.084 -1.676", "O -2.257 -1.112 -0.454", "O -3.059 -0.453 -2.730", "O -0.601 -0.400 -2.246", "O -1.972 1.792 1.516", "O 0.086 -3.134 -1.822", "O -0.424 -0.389 1.402", "H 0.177 -0.189 -1.632", "H 2.128 -0.867 -1.121", "H 0.801 1.939 2.133", "H 0.750 2.144 0.486", "H 2.637 0.209 2.726", "H -0.931 0.447 1.582", "H 2.114 -2.631 0.732", "H 2.193 1.998 1.269", "H -0.735 2.354 -1.150", "H 0.717 -2.695 1.584", "H 2.040 0.775 -0.956", "H -0.717 -3.673 -1.757", "H -2.819 1.596 1.943", "H -2.130 1.662 0.544", "H -0.231 -2.252 -2.107", "H -0.261 3.816 -0.910", "H -1.604 -0.957 0.279", "H 0.673 -2.563 -0.067"], "saddle 3": ["N -0.244 -1.112 1.661", "Si 1.364 -0.837 0.783", "N 2.680 -1.672 1.424", "O 1.704 0.691 1.312", "N 0.808 -3.277 0.124", "O -2.777 0.893 -1.061", "O 0.191 2.662 0.253", "P 0.252 2.726 -1.258", "O 1.060 1.648 -1.926", "O 0.897 4.117 -1.734", "O -1.215 2.819 -1.860", "O -1.759 1.286 1.479", "O -1.494 -1.448 -1.724", "O 0.992 -0.718 -0.809", "H -0.091 -1.387 2.639", "H -0.825 -1.844 1.241", "H 2.866 -2.663 1.337", "H 3.424 -1.157 1.889", "H 1.171 1.443 0.949", "H 1.541 -3.555 -0.533", "H 0.786 -3.989 0.858", "H -2.594 0.963 -0.096", "H -1.833 2.061 -1.578", "H -0.074 -3.354 -0.389", "H -0.820 -0.238 1.681", "H 0.518 4.901 -1.303", "H -2.146 1.751 2.235", "H -1.078 1.896 1.088", "H -1.440 -1.604 -2.678", "H -2.358 0.039 -1.333", "H 1.061 0.197 -1.225", "H -0.571 -1.239 -1.445"], "the products' complex": ["N -0.031 2.207 -1.466", "Si -1.120 1.465 -0.010", "N -2.232 0.800 1.450", "O -2.004 2.866 0.110", "N -0.636 -2.375 0.253", "O 0.311 -0.445 -2.681", "O 1.693 -1.872 -0.959", "P 2.812 -1.235 -0.103", "O 2.614 -1.571 1.378", "O 4.198 -1.517 -0.632", "O 2.637 0.384 -0.256", "O 0.274 1.266 0.863", "O 0.386 -0.829 2.502", "O -1.647 0.205 -0.944", "H -0.589 2.652 -2.202", "H 0.512 1.470 -1.936", "H -1.937 -0.116 1.802", "H -3.211 0.704 1.162", "H -1.815 3.604 -0.486", "H -2.227 1.436 2.254", "H -1.317 -1.741 -0.189", "H -0.960 -3.344 0.193", "H 1.791 0.717 0.129", "H 0.309 -2.244 -0.235", "H 0.635 2.912 -1.133", "H 0.889 -1.013 -2.086", "H 0.272 0.592 1.597", "H -0.523 -2.093 1.240", "H 1.282 -1.131 2.136", "H 0.213 -0.928 -3.514", "H -1.062 -0.055 -1.702", "H 0.482 -0.774 3.464"], "saddle 4": ["N 0.492 1.177 -1.141", "Si 0.805 1.544 0.606", "N 0.766 3.175 0.948", "O -0.042 0.536 1.501", "N 2.564 1.083 0.732", "O -3.057 -1.466 1.581", "O -0.458 -1.306 -1.453", "P -0.134 -2.388 -0.417", "O 1.261 -2.960 -0.580", "O -1.209 -3.596 -0.620", "O -0.444 -1.911 1.009", "O 3.193 -1.156 -0.668", "O -1.956 2.344 -0.149", "O -2.885 -0.115 -0.876", "H -0.302 1.758 -1.448", "H 1.282 1.374 -1.768", "H 1.575 3.696 1.277", "H -0.097 3.712 0.961", "H -0.200 -0.465 1.285", "H 2.850 0.949 1.712", "H 2.798 0.170 0.222", "H -3.095 -0.565 -0.027", "H -3.544 -2.303 1.556", "H 0.182 0.157 -1.299", "H -2.109 -1.714 1.420", "H -1.114 -4.046 -1.475", "H 2.479 -1.861 -0.630", "H 3.997 -1.580 -0.334", "H -2.379 1.488 -0.420", "H -2.381 3.023 -0.694", "H 3.199 1.794 0.343", "H -2.037 -0.545 -1.153"], "saddle 5": ["N -0.059 0.971 -0.681", "Si 0.156 1.232 1.093", "N 0.060 2.825 1.582", "O -0.754 0.189 1.878", "N 1.914 0.780 1.297", "O 2.376 0.798 -2.137", "O -1.027 -1.521 -1.132", "P -0.572 -2.631 -0.177", "O 0.828 -3.130 -0.494", "O -1.599 -3.886 -0.363", "O -0.779 -2.239 1.286", "O 2.689 -1.289 -0.352", "O -2.646 2.089 0.005", "O -3.445 -0.443 -0.673", "H -0.802 1.603 -1.013", "H 0.804 1.115 -1.254", "H 0.872 3.438 1.624", "H -0.819 3.337 1.582", "H -0.792 -0.830 1.621", "H 2.138 0.577 2.280", "H 2.202 -0.074 0.735", "H -3.817 -0.906 0.093", "H 2.614 0.015 -1.586", "H -0.401 -0.020 -0.893", "H 3.071 1.451 -1.960", "H -1.536 -4.296 -1.241", "H 1.999 -2.023 -0.417", "H 3.533 -1.720 -0.153", "H -3.020 1.206 -0.239", "H -3.178 2.735 -0.482", "H 2.557 1.530 1.005", "H -2.565 -0.885 -0.835"], "intermediate 3": ["N 0.637 0.775 -1.019", "Si 0.241 1.545 0.616", "N 0.291 3.228 0.774", "O -0.192 0.470 1.759", "N 2.122 1.396 1.074", "O -1.492 -0.054 -2.787", "O 0.878 -1.969 -0.763", "P -0.439 -2.463 -0.158", "O -0.585 -2.044 1.301", "O -0.427 -4.094 -0.211", "O -1.654 -2.097 -1.009", "O 2.912 -1.374 0.871", "O -1.571 1.702 0.068", "O -3.164 -0.256 0.117", "H -0.146 0.768 -1.703", "H 1.440 1.214 -1.483", "H 1.123 3.746 1.038", "H -0.527 3.823 0.680", "H -0.357 -0.516 1.570", "H 2.273 1.707 2.039", "H 2.451 0.408 1.036", "H -3.367 -0.515 1.029", "H -1.129 -0.367 -3.628", "H 0.866 -0.253 -0.916", "H -1.531 -0.859 -2.206", "H 0.318 -4.481 0.278", "H 2.154 -1.670 0.295", "H 2.766 -1.812 1.722", "H -1.799 2.223 -0.719", "H -2.220 0.887 0.113", "H 2.759 1.950 0.490", "H -2.635 -1.019 -0.270"], "saddle 6": ["N 0.346 1.265 -1.290", "Si -0.126 1.869 0.410", "N 0.034 3.521 0.753", "O -0.575 0.719 1.478", "N 1.772 1.569 0.904", "O 1.708 -4.089 0.599", "O 0.260 -1.426 -1.267", "P -0.934 -2.109 -0.579", "O -1.012 -1.737 0.900", "O -0.684 -3.705 -0.674", "O -2.245 -1.865 -1.323", "O 2.388 -1.357 0.317", "O -1.832 2.080 -0.185", "O -3.386 0.284 -0.625", "H -0.291 1.607 -2.016", "H 1.293 1.524 -1.587", "H 0.881 3.957 1.105", "H -0.746 4.169 0.703", "H -0.757 -0.251 1.228", "H 1.899 1.749 1.905", "H 2.049 0.582 0.757", "H -3.883 0.092 0.186", "H 2.032 -3.158 0.609", "H 0.298 0.197 -1.330", "H 1.585 -4.322 1.532", "H 0.166 -3.948 -0.218", "H 1.620 -1.364 -0.326", "H 3.184 -1.331 -0.235", "H -2.587 1.165 -0.389", "H -2.000 2.768 -0.849", "H 2.459 2.152 0.414", "H -2.917 -0.607 -0.907"], "intermediate 4": ["N 1.314 1.273 -1.592", "Si -0.335 0.276 -1.755", "N 0.655 -1.257 -1.420", "O -0.551 0.624 -3.351", "N -1.913 -0.826 -1.805", "O -1.930 0.291 2.988", "O 0.773 -1.438 1.247", "P 1.592 -0.278 1.836", "O 2.590 -0.935 2.954", "O 2.448 0.392 0.773", "O 0.757 0.698 2.657", "O -1.871 -1.758 0.974", "O 0.160 2.802 1.129", "O -1.022 1.072 -0.509", "H 1.997 1.092 -2.336", "H 1.150 2.286 -1.596", "H 1.613 -1.225 -1.785", "H 0.745 -1.396 -0.355", "H 0.071 1.213 -3.801", "H -2.744 -0.251 -1.980", "H -1.910 -1.555 -2.526", "H 0.242 -2.119 -1.794", "H -2.108 -0.413 2.333", "H -2.057 -1.282 -0.883", "H 1.788 1.039 -0.679", "H -0.558 1.765 0.037", "H -2.117 -2.652 1.255", "H -0.892 -1.685 1.147", "H -0.506 3.344 1.577", "H -0.956 0.436 2.897", "H 3.173 -1.615 2.579", "H 0.402 2.084 1.781"], "saddle 7": ["N 1.678 -0.255 -0.469", "Si 1.306 -0.291 1.294", "N 1.514 1.635 1.377", "O 2.514 -0.574 2.384", "N 1.097 -2.221 1.163", "O 0.266 2.822 -0.904", "O -1.929 1.298 -0.988", "P -1.829 -0.160 -1.433", "O -2.147 -1.090 -0.138", "O -2.840 -0.574 -2.474", "O -0.383 -0.507 -1.875", "O -1.761 1.968 1.590", "O -2.393 -2.886 -3.794", "O -0.285 -0.219 1.708", "H 0.635 -0.352 -1.140", "H 2.264 -1.035 -0.786", "H 2.494 1.933 1.310", "H 1.156 2.030 2.253", "H 2.979 0.170 2.793", "H -0.772 0.651 1.796", "H 1.963 -2.715 0.920", "H 1.015 2.123 0.597", "H -0.538 2.245 -1.017", "H 0.789 -2.609 2.062", "H 2.137 0.597 -0.803", "H -2.541 -2.030 -3.309", "H -2.606 1.839 2.045", "H -1.936 1.749 0.632", "H -1.524 -2.780 -4.208", "H 0.824 2.630 -1.671", "H -1.537 -0.892 0.611", "H 0.389 -2.500 0.475"], "saddle 8": ["N 1.817 0.040 -0.549", "Si 1.015 0.111 1.147", "N 1.602 1.978 1.175", "O 2.190 -0.439 2.173", "N 0.303 -1.642 0.912", "O 1.193 -2.495 -1.699", "O -3.046 1.543 -0.650", "P -2.173 0.167 -0.746", "O -2.321 -0.548 0.612", "O -2.800 -0.601 -1.899", "O -0.717 0.561 -0.970", "O -1.733 3.010 1.296", "O -1.133 -2.307 -3.089", "O -0.370 0.629 1.894", "H 1.310 0.668 -1.186", "H 1.763 -0.892 -1.008", "H 2.594 2.139 0.964", "H 1.429 2.390 2.099", "H 2.806 0.184 2.585", "H -1.198 2.253 1.624", "H 0.706 -2.201 0.143", "H 1.066 2.550 0.512", "H 1.735 -3.196 -2.089", "H 0.409 -2.183 1.776", "H 2.806 0.314 -0.528", "H -1.759 -1.654 -2.655", "H -2.270 3.285 2.054", "H -2.669 2.145 0.040", "H -0.996 -1.968 -3.986", "H 0.362 -2.443 -2.245", "H -1.205 0.168 1.567", "H -0.716 -1.568 0.726"]}, "run_times": ["search by a learned potential (OrbMol-v2) plus a model of solvation (32 atoms): 931 s on 32 vCPUs (AMD EPYC).", "convergence of saddles, with the descents to their ends, by B3LYP-D4 in C-PCM water, in PySCF, 24 runs (32 atoms): 80 to 1,581 s each on 16 vCPUs (AMD EPYC, Intel Xeon).", "relaxation of the lowest candidates by B3LYP-D4 in C-PCM water, in PySCF, 8 runs (32 atoms): 65 to 849 s each on 16 vCPUs (AMD EPYC, Intel Xeon).", "vibrations by B3LYP-D4 in C-PCM water, in PySCF, 14 runs (32 atoms): 717 to 1,636 s each on 32 vCPUs (AMD EPYC, Intel Xeon).", "def2-TZVPD single points in PySCF, in four functionals in SMD water, and in ωB97M-V also in C-PCM and a vacuum, 17 runs (32 atoms): 652 to 1,433 s each on 8 vCPUs (AMD EPYC, Intel Xeon).", "search by a learned potential (OrbMol-v2) plus a model of solvation, 4 runs (11 to 20 atoms): 59 to 636 s each on 16 vCPUs (AMD EPYC, Intel Xeon).", "relaxation of the lowest candidates by B3LYP-D4 in C-PCM water, in PySCF, 4 runs (3 to 12 atoms): 17 to 146 s each on 4 vCPUs (AMD EPYC, Intel Xeon).", "vibrations by B3LYP-D4 in C-PCM water, in PySCF, 4 runs (3 to 12 atoms): 7 to 191 s each on 4 vCPUs (AMD EPYC).", "relaxation of the lowest candidates by B3LYP-D4 in C-PCM water, in PySCF, 2 runs (20 atoms): 146 to 182 s each on 8 vCPUs (AMD EPYC).", "vibrations by B3LYP-D4 in C-PCM water, in PySCF, 2 runs (20 atoms): 343 to 352 s each on 16 vCPUs (AMD EPYC, Intel Xeon).", "def2-TZVPD single points in PySCF, in four functionals in SMD water, and in ωB97M-V also in C-PCM and a vacuum, 6 runs (3 to 20 atoms): 14 to 464 s each on 4 vCPUs (AMD EPYC, Intel Xeon).", "search by a learned potential (OrbMol-v2) plus a model of solvation, 2 runs (3 to 4 atoms): 10 to 14 s each on 4 vCPUs (AMD EPYC)."]}